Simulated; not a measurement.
{"formula": "SrIn2As2", "space_group": "P6_3/mmc", "property": "refractive index and optical absorption", "method": {"name": "r²SCAN+rVV10 by independent particles, moved to HSE06's gap, without excitons, local fields, phonons or spin–orbit coupling", "program": "dft"}, "caution": "Some of these results are doubtful; see the notes after them.", "structure": {"cell": {"a": 4.229, "c": 18.13}, "sites": [["Sr", "2a", 0, 0, 0], ["In", "4f", "1/3", "2/3", 0.1733], ["As", "4f", "1/3", "2/3", 0.6087]], "relaxed_in": "r²SCAN+rVV10", "starting_structure": "a calculated one from the Materials Project"}, "values": {"refractive_index_at_589_nm": null, "onset_of_direct_absorption_at_1_per_μm_eV": null}, "ground_state": {"method": "r²SCAN+rVV10", "program": "dft", "energy_above_hull_meV_per_atom": 0, "magnetic_order": "none"}, "notes_on_the_results": {"notes": ["The unshifted direct gap is under 0.15 eV. The dipoles grow as one over that gap, and a shift doesn't shrink them, so the absorption near the edge can be far too high. So none of the figures in these notes is given as a value.", "Optical spectrum by independent particles, in the DFT code with r²SCAN+rVV10, without excitons, local fields, phonons or spin–orbit coupling. Every transition is moved up by 0.17 eV, which makes the least direct gap 0.27 eV, as in HSE06. That is also its band gap.", "The transition across r²SCAN+rVV10's least direct gap, at Γ, is allowed: its Kane energy 2|p|²/m is 3.36 eV, as a mean over polarisations (0.00 across c and 10 along c).", "Averaged over polarisations, absorption reaches 1 per μm (10⁴ cm⁻¹) at 0.33 eV, which is 0.06 eV above the band gap of 0.27 eV, and 10 per μm at 2.30 eV. At 589 nm (2.10 eV) it is 7.5 per μm.", "Some polarisation reaches 1 per μm at 0.28 eV, and at 1.33 eV all of them do, a spread of 1.06 eV. By axis, it is first reached at 1.33 eV across c and 0.28 eV along c.", "Up to 7 eV, the mean ε₂ has peaks of 1.6 at 0.4 eV and 22 at 4.0 eV.", "With the ions held, the mean permittivity is 12.24 in the static limit, for a long-wave index of 3.50 and a birefringence of 0.539. At 589 nm the mean refractive index is 3.88 (3.87 across c and 3.92 along c), with a birefringence of 0.050. That photon's energy lies above the direct gap, so the index there is the real part of a complex one, and can change fast with the wavelength. The mean index rises by 0.6255 from 656 to 486 nm, for an Abbe number of 4.6, which doesn't count, since the crystal absorbs at or near those wavelengths.", "Sunlight (AM1.5G) offers 69.0 mA/cm² above the band gap of 0.27 eV, of which a film 500 nm thick on a mirror, with no reflection at its front, absorbs 59.8. With only the radiative loss of a perfect absorber with that gap, the film's efficiency would be 3.3%.", "The shift exceeds the gap that it corrects, so the strength of the absorption near the edge is uncertain.", "The remaining notes are on the crystal's structure and ground state.", "Learned potentials relaxed some other structures of this formula and put them higher, and DFT didn't calculate them, so one may still be lower.", "In r²SCAN+rVV10, a gap as narrow as this crystal's is often half the real one, or less."], "on_the_method": {"known_error": "Our tests don't cover a spectrum that fails its checks."}}, "run_times": {"this_property": ["HSE06 single point (10 atoms, 98 k-points): 17 s on 16 vCPUs (AMD EPYC).", "HSE06 single point with band energies, 2 runs (10 atoms, 98 k-points, bands at 3 k-points): 27 to 68 s each on 16 vCPUs.", "r²SCAN+rVV10 single point with independent-particle optics, 2 runs (10 atoms, 300 k-points): 25 s (1 k-point for the optics, 24 empty bands) and 12 min (61 empty bands) on 4 vCPUs (AMD EPYC).", "Together these used 80 vCPU-minutes."]}}